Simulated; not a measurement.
{"formula": "K2SrPuO4", "space_group": "P2/m", "property": "electric field gradients and quadrupole couplings", "method": {"name": "r²SCAN+U (U = 1 eV on Pu)", "program": "dft", "known_error": "In our tests on 74 crystals, none a known magnet or with a U, 83 quadrupole couplings lay typically 10% from the measured ones, but small ones can be far off, and in four salts with nearly degenerate d orbitals Fe's Mössbauer splittings were mostly 1.6 to 3 times too large."}, "notes": ["The gradients are for atoms at rest. Vzz is the tensor's principal value of largest size. A coupling is the size of eQVzz/h, for the isotope's tabulated quadrupole moment Q (Stone, IAEA, INDC(NDS)-0833, 2021). A site's number counts its element's sites in the structure's order.", "Spin–orbit coupling is left out, which can move the gradients at and beside Pu. In our tests it moved some heavy elements' by next to nothing, and Bi's in Bi₂Se₃ by over half.", "The gradients are those of the magnetic state, whose order, uneven filling of the orbitals or slight distortion can give a site a gradient or an asymmetry that the structure's symmetry forbids. Where it makes a site's atoms differ, the largest is given. An NQR line leaves out the hyperfine field of that order, which would split it.", "The remaining notes are on the crystal's structure and ground state.", "With spin–orbit coupling a gap in r²SCAN+U is usually too narrow, so it needn't be nearer the real one than the gap without.", "r²SCAN+U can choose the wrong magnetic order, or give one to a crystal that really has none."], "caution": "The crystal's structure or ground state is in some doubt; see the notes after the results.", "values": {"sites": {"K1": {"Vzz_1e21_V_per_m2": -2.41, "asymmetry": 0.22, "Vzz_axis": "at 40° to its shortest bond (to O)", "isotope": "39K", "quadrupole_coupling_size_MHz": 3.51, "highest_NQR_line_MHz": 1.77}, "K2": {"Vzz_1e21_V_per_m2": -4.05, "asymmetry": 0.52, "Vzz_axis": "at 37° to its shortest bond (to O)", "isotope": "39K", "quadrupole_coupling_size_MHz": 5.9, "highest_NQR_line_MHz": 3.08}, "Sr": {"Vzz_1e21_V_per_m2": 10.1, "asymmetry": 0.65, "isotope": "87Sr", "quadrupole_coupling_size_MHz": 74.5, "highest_NQR_line_MHz": 12.0}, "Pu": {"Vzz_1e21_V_per_m2": null}, "O1": {"Vzz_1e21_V_per_m2": 1.64, "asymmetry": 0.28, "isotope": "17O", "quadrupole_coupling_size_MHz": 1.02, "highest_NQR_line_MHz": 0.3}, "O2": {"Vzz_1e21_V_per_m2": -2.51, "asymmetry": 0.33, "isotope": "17O", "quadrupole_coupling_size_MHz": 1.56, "highest_NQR_line_MHz": 0.457}}}, "structure": {"cell": {"a": 6.26, "b": 3.605, "c": 6.532, "beta": 108.88}, "sites": [["K", "1a", 0, 0, 0], ["K", "1e", 0.5, 0.5, 0], ["Sr", "1f", 0, 0.5, 0.5], ["Pu", "1g", 0.5, 0, 0.5], ["O", "2m", 0.2697, 0, 0.6887], ["O", "2n", 0.2904, 0.5, 0.3072]], "relaxed_in": "r²SCAN+U (U = 1 eV on Pu)", "starting_structure": "a calculated one from the Alexandria database"}, "ground_state": {"method": "r²SCAN+U", "program": "dft", "energy_above_hull_meV_per_atom": 0, "magnetic_order": "antiferromagnetic"}, "notes_on_the_results": {"notes": ["In 10²¹ V/m², Vzz comes out as +43.6 (asymmetry 0.09) at Pu. That isn't given as a value, since the f shell may be partly filled, and this calculation can't be relied on for which of its orbitals are filled.", "The remaining notes are on the crystal's structure and ground state.", "The ground state's moments on plutonium are the spins alone, without the orbital moments that spin–orbit coupling brings. The real moments on plutonium, and their order, may be quite different, or they may vanish.", "The electrons with a U may settle in several states, and this is the lowest that a search found in this cell."]}, "run_times": {"this_property": ["r²SCAN+U single point with electric field gradients (16 atoms, 5×5×5 k-mesh, spin-polarised): 39 s on 16 vCPUs (Intel Xeon)."]}}